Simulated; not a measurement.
{"formula": "Pd3Cu2Ag", "space_group": "P4/mmm", "property": "electron–phonon coupling and superconductivity", "method": {"name": "Harmonic phonons and their coupling to the electrons by linear response in r²SCAN, without spin–orbit coupling, and then the isotropic Eliashberg equations, with an assumed μ* of 0.13, the conventional value (arXiv:cond-mat/9604124), which we take at the phonons' root mean square energy", "program": "dft", "known_error": "In our tests on 39 superconductors it gave 0.3 to 5.5 times the measured transition temperature, and typically 1.3 times, on 20 its λ was typically 1.5 times the value inferred from experiment, and a few metals that hardly superconduct, or don't, got transitions of up to 12 K."}, "notes": ["The mesh of phonons stands for a supercell 11 Å wide. The electrons' smearing of 0.4 eV, with which the phonons were calculated, can hide a weak charge-density wave. For the sums over the Fermi surface, the phonons and their coupling were interpolated onto a much denser mesh.", "A transition temperature of zero means that none was found down to 0.1 K."], "structure": {"cell": {"a": 2.807, "c": 10.788}, "sites": [["Pd", "1a", 0, 0, 0], ["Pd", "2g", 0, 0, 0.3113], ["Cu", "2h", 0.5, 0.5, 0.1561], ["Ag", "1d", 0.5, 0.5, 0.5]], "relaxed_in": "r²SCAN", "starting_structure": "a calculated one from the Alexandria database"}, "values": {"electron_phonon_coupling_lambda": 0.17, "lambda_by_the_element_that_moves": {"Pd": 0.1, "Cu": 0.04, "Ag": 0.02}, "three_lowest_branches_share_of_lambda_percent": 43, "most_strongly_coupled_share_of_the_zone_that_gives_half_of_lambda_percent": 24, "superconducting_temperature_K": 0.0, "superconducting_temperature_at_other_mu_star_K": {"0.10": 0, "0.16": 0}, "superconducting_temperature_anisotropic_K": 0.0, "sommerfeld_coefficient_with_phonon_enhancement_mJ_per_K2_per_mol_of_formula_units": 7.6, "states_of_both_spins_at_fermi_level_per_eV_per_atom": 0.46, "plasma_energy_eV": 6.1, "root_mean_square_fermi_speed_1e6_m_per_s": 0.67, "coupling_weighted_logarithmic_mean_phonon_energy_meV": 9.6, "coupling_weighted_root_mean_square_phonon_energy_meV": 14, "lambda_times_mean_square_phonon_energy_meV2": 32, "phonon_energy_below_which_half_of_lambda_lies_meV": 12, "highest_phonon_energy_meV": 30}, "ground_state": {"method": "r²SCAN", "program": "dft", "energy_above_hull_meV_per_atom": 14, "magnetic_order": "none"}, "notes_on_the_results": {"notes": ["The values aren't for the structure given, but for the one to which it relaxes again in r²SCAN, where its volume is 0.1% larger and its cell's proportions change by 4%.", "With an eighth of the points on the mesh for the Fermi surface, λ comes out 3% lower. The full mesh's density of states is within 3% of the converged one. The phonons' own mesh wasn't refined. At q = (0, 0, 0.5), q = (0.5, 0, 0.5) and q = (0.5, 0.5, 0.5) in the reciprocal axes of the cell that is given, where a distortion would double the primitive cell, the phonons are merely interpolated, so an instability there could be missed."]}, "run_times": {"this_property": ["r²SCAN single point, 2 runs (6 atoms): 7 s (128 k-points) and 13 s (972 k-points) on 4 vCPUs (Intel Xeon).", "r²SCAN relaxation (6 atoms, 484 k-points, 7 steps): 16 s on 4 vCPUs (Intel Xeon).", "r²SCAN DFPT electron–phonon coupling with its ground state, Boltzmann resistivity and Eliashberg equations (6 atoms, 432 k-points, 16-point q-mesh, 8,192-point fine k- and q-mesh): 20 min on 60 vCPUs (Intel Xeon).", "Together these used 20 vCPU-hours."]}}